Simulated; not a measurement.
{"formula": "Ca5(PO4)3F", "space_group": "P6_3/m", "property": "Seebeck coefficient against doping and temperature", "of": {"carriers": "holes"}, "method": {"name": "Boltzmann equation at a constant relaxation time, on r²SCAN's bands with spin–orbit coupling", "program": "The DFT code and BoltzTraP2 26.3.1", "known_error": "In our only tests with gaps over 1 eV in r²SCAN, on three oxides and TiCoSb, whose gaps reach 2.2 eV, it fell short of all 14 measured coefficients, typically by a third. Our checks add no k-points between the lines that a note describes, so a value can occasionally be off by several times what they show, above all where many bands cross near an edge, as in a supercell."}, "notes": ["Each mass is that of one parabolic band with as many holes and the same conductivity or Seebeck coefficient.", "The values without an axis are for grains of all orientations side by side.", "While one sign of carrier conducts, the coefficient depends on how the relaxation time changes with energy, and not on its length. The second set of values has scattering in proportion to the density of states, which in doped crystals missed measurements by more, nearly always falling short, and sometimes had the wrong sign.", "Doping only moves the Fermi level in the static crystal's bands, which is crude at 10²¹ per cm³. Phonon drag and polarons are left out, and whether the crystal can be so doped or so heated isn't calculated.", "The remaining notes are on the crystal's structure and ground state.", "The gap in r²SCAN is typically 20 to 30% too narrow, by our tests."], "caution": "Some of these results are doubtful; see the notes after them.", "values": {"net_doping_per_cm3": [1e+18, 1e+19, 1e+20, 1e+21], "seebeck_coefficient_microvolt_per_K": {"300 K": [740, 542, 344, 153], "600 K": [813, 615, 416, 221], "900 K": [851, 652, 454, 257]}, "seebeck_coefficient_with_scattering_by_density_of_states_microvolt_per_K": {"300 K": [717, 519, 321, 130], "600 K": [807, 608, 411, 219], "900 K": [847, 649, 451, 254]}, "seebeck_coefficient_by_axis_microvolt_per_K": {"a": {"300 K": [739, 541, 344, 161], "600 K": [822, 623, 425, 231], "900 K": [859, 660, 462, 265]}, "c": {"300 K": [741, 542, 344, 146], "600 K": [805, 606, 408, 212], "900 K": [843, 644, 446, 249]}}, "conductivity_over_relaxation_time_1e18_per_ohm_m_s": {"300 K": [0.0026, 0.025, 0.25, 2.1], "600 K": [0.0016, 0.016, 0.16, 1.5], "900 K": [0.0012, 0.012, 0.12, 1.2]}, "conductivity_over_relaxation_time_by_axis_1e18_per_ohm_m_s": {"a": {"300 K": [0.0018, 0.018, 0.17, 1.4], "600 K": [0.0012, 0.012, 0.12, 1.1], "900 K": [0.00094, 0.0094, 0.093, 0.89]}, "c": {"300 K": [0.0041, 0.041, 0.4, 3.4], "600 K": [0.0025, 0.025, 0.24, 2.2], "900 K": [0.0018, 0.018, 0.18, 1.7]}}, "fermi_level_below_the_valence_band_top_eV": {"300 K": [-0.18, -0.12, -0.06, 0.01], "600 K": [-0.41, -0.29, -0.17, -0.04], "900 K": [-0.65, -0.47, -0.29, -0.1]}, "conductivity_mass_in_electron_masses": {"300 K": [11, 11, 11, 13], "600 K": [18, 18, 18, 19], "900 K": [23, 23, 23, 24]}, "seebeck_mass_in_electron_masses": {"300 K": [6.8, 6.8, 6.7, 6.3], "600 K": [5.9, 5.9, 5.9, 5.7], "900 K": [5.3, 5.3, 5.3, 5.2]}, "highest_power_factor_over_relaxation_time_1e10_W_per_m_K2_s": {"300 K": 5.1, "600 K": 7.1, "900 K": 7.7}, "doping_at_that_power_factor_per_cm3": {"300 K": 7e+20, "600 K": 1e+21, "900 K": 1e+21}, "seebeck_coefficient_at_that_power_factor_microvolt_per_K": {"300 K": 183, "600 K": 221, "900 K": 257}, "gap_of_these_bands_eV": 6.41}, "structure": {"cell": {"a": 9.365, "c": 6.869}, "sites": [["Ca", "4f", "1/3", "2/3", 0.0009], ["Ca", "6h", 0.0053, 0.2478, 0.25], ["P", "6h", 0.3986, 0.3686, 0.25], ["O", "6h", 0.1576, 0.6727, 0.25], ["O", "6h", 0.5333, 0.1225, 0.25], ["O", "12i", 0.0856, 0.3415, 0.5696], ["F", "2a", 0, 0, 0.25]], "relaxed_in": "r²SCAN", "starting_structure": "a measured one from the Crystallography Open Database"}, "ground_state": {"method": "r²SCAN", "program": "dft", "energy_above_hull_meV_per_atom": 0, "magnetic_order": "none"}, "notes_on_the_results": {"notes": ["The holes are so heavy that they may hop rather than move in bands, which the calculation assumes.", "The bands have a gap of 6.41 eV, against a gap of 6.41 eV without spin–orbit coupling.", "Within 0.3 eV of their top, the valence bands have maxima at a point near k = (0.19, 0.12, 0) (one valley), at M (one valley, 0.06 eV lower), at Γ (one valley, 0.07 eV lower), at M (3 valleys, 0.11 eV lower) and further off at other points. Here k is in the reciprocal axes of the conventional cell. Valleys with a barrier of under 15 meV between them count as one. Where two bands cross, the interpolation can make the crossing look like a valley.", "The sums count the calculated bands' states within 1.2 eV of the band edges, with BoltzTraP2's limit on the Fermi function's argument (fd._FD_XMAX) set to 60. For the second set, our script finds the mean squared velocity at each energy in bins of 0.005 meV, on up to eight randomly shifted k-meshes.", "BoltzTraP2 interpolated the bands from 129 k-points that symmetry leaves distinct, and misses further points near the edges by about 1 meV. The crystal's lattice planes lie up to 8.1 Å apart, so each k-point near a band edge was put on a line of 16 across the zone, at right angles to those planes. As a check, the sums were repeated with lines of half as many, with other random shifts. That changes the given tables of Seebeck coefficients and conductivities by 4% or less, with a coefficient's size taken as at least 86 μV/K and at most 500.", "The highest power factor is sought among the dopings of 10¹⁷ to 10²¹ per cm³ that give the coefficient the carriers' own sign, and leave the Fermi level within 0.5 eV of the gap. At 600 and 900 K it is still rising at one of those limits."]}, "run_times": {"this_property": ["r²SCAN+SOC single point with band energies, 2 runs (42 atoms, 36 k-points): 67 s (bands at 16 k-points) and 84 s (bands at 43 k-points) on 16 vCPUs (Intel Xeon).", "r²SCAN+SOC single point with band energies (42 atoms, 36 k-points, bands at 104 k-points): 8.1 min on 16 vCPUs (Intel Xeon).", "BoltzTraP2, band interpolation and Boltzmann transport, 2 runs (42 atoms, 26 bands): 20 s (57 irreducible k-points) and 25 s (129 irreducible k-points) on 4 vCPUs (AMD EPYC).", "BoltzTraP2, band interpolation and search for valleys (42 atoms, 26 bands, 31 irreducible k-points): 2 s on 4 vCPUs (AMD EPYC).", "Together these used 2.9 vCPU-hours."]}}